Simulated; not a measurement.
{"kind": "the pinning of a ferroelectric domain wall by a point defect", "material": "AlN", "phase": "wurtzite (P6₃mc), whose non-polar parent has flat hexagonal layers. That phase is assumed, and needn't be the stable one, nor switch in practice", "condition": "on its own relaxed lattice", "wall": "180° wall on (10-10), the zigzag inversion boundary IDB*", "defect": "Mg in place of Al paired with a vacancy of N, with a charge of +2", "site": "at (0.333, 0.667, 0) and (0.333, 0.667, −0.5) of the non-polar parent's cell", "method": "Plane-wave PAW DFT at 0 K, with no applied field and no zero-point energy, in our DFT code, whose builds are named with the runs below. The main method is r²SCAN+rVV10, on whose forces the structures were relaxed. The periodic cell has 216 sites and two walls, and is 24 Å long. Its vectors are held at the clean cell's, midway through a step. The defect repeats every 9.3 Å along the wall, one to 93 Å², and every energy is for that area. A uniform background balances its charge, with no correction. Its images make a charged sheet, whose field can attract a wall that is more polarisable than a domain. One wall was put at 4 places, 2.7 Å apart. At each, the defect began on its own site, wherever the switching had carried that, and its diffusion wasn't searched. Deep in a domain the defect lies 7.2 Å or more from either wall. Each time DFT relaxed it, the learned potential PET-MAD then relaxed 11 shaken copies, and DFT tried the lowest other forms that it found, and those from the wall's other places, if any. A wall's stated distance leaves out any slide or lean of under a fifth of a step. At its lowest place, the host's moves and any empty site count from a clean cell whose wall lies only about there, which can shift them by 0.1 Å or more. A climbing elastic band joins each place to the next. It began on the clean wall's path, and on another too where PET-MAD found a lower one from other orders of the moving rows. The wall was held flat, so that all the rows of atoms in one plane reverse together, and PET-MAD proposed the band's steps. A wall that moves row by row meets lower barriers. The values in r²SCAN, PBEsol, LDA and HSE06 are single points on the main method's structures, stretched to each one's own lattice, which tend to agree better than separate relaxations would. Our DFT code's energies are on a shifted 2×2×1 k-mesh, at a cutoff of 540 eV (510 in HSE06). Its search for lower electronic states was on for each of those points, which were closed shells, without spin.", "numerical_checks": "For 55 cases in AlN, GaN and ZnO, a cell of 1.5 or 2 times the area, with longer columns, changed 54 bindings by 0.012 eV on average (7% of their mean size, and 0.15 eV at most, though some under 0.04 eV rose by half or more), and one by 0.22 eV, or 46% (GaN's N vacancy with a charge of +3, which took another form in the wider cell). But the barrier through the defect, less the clean wall's, fell in 46 of the 47 that have one, on average by about 100% of its mean size, and in nine enough to change its sign. For three defects in PbTiO₃, at 2.25 times the area, those two changes were 27% and 87%. For six at HfO₂'s Pbca wall, at twice the area, they were 7% and 104%, and for a charged vacancy the second changed sign. At another of HfO₂'s (010) walls three bindings fell by 8 to 38%, most for a charged vacancy that had held the wall partway through a step. So barriers, and such bindings, hold only for the cell that is named. Other walls of fluorites, and the niobates, hadn't been compared so. In 16 cases VASP's bindings on the same structures differed by 4% on average. Three times as many shaken copies changed none of 15 defects in AlN, HfO₂ and PbTiO₃ by over 1 meV, but shakes can miss a lower form altogether. Only fluorites can have had such starts, and the method says if they did. ", "series": ["The 180° wall on (10-10), the zigzag inversion boundary IDB*, in AlN, on its own relaxed lattice, with a defect at (0.333, 0.667, 0) and (0.333, 0.667, −0.5) of the non-polar parent's cell, in a supercell of 216 sites, changing the defect"], "lab_check": "No measured barrier or binding energy was found, nor any directly measured wall energy, so those are unchecked. The main method met five of six marks on walls' structure and gap, which were set beforehand. At GaN's (10-10) wall one domain's Ga layers lie 7.5 pm along c from the other's N layers, against a measured 8 ± 1 (7% less), and the wall expands by 4.7 pm, against 0 ± 4, which is the miss (1.7% of the planes' spacing; Labat et al., doi:10.1021/acsnano.5b03857). That plane is lower than (11-20), as is seen. The gap there is unchanged within 0.4%, where luminescence suggests a fall of 0.55% (arXiv:1607.04036). That met its mark only barely, so small changes of a gap shouldn't be trusted. In GaN with 31% Sc, the steps between facing columns are 2% larger for the metals, and 15% smaller for N, than those imaged in a film that its authors modelled at that share (arXiv:2312.08645).", "frame": "The wall lies in the xy plane, with the domain A above it and B below, and a step moves it upwards, so that B grows. From the non-polar parent, A's cations are shifted against its anions towards +x, and B's towards −x, and at a 90° wall both towards +z as well. A row is a line of atoms along x.", "meanings": "The binding energy is how far the lowest of the wall's places lies below the defect deep in the domain that it prefers. It's about zero or negative for a defect that repels the wall. The highest climb is the largest rise from any place to a later one as the wall passes, where steps beyond those calculated are taken to have the clean barrier.", "binding_energy_eV": {"r²SCAN+rVV10": 0.488, "r²SCAN": 0.465, "PBEsol": 0.475, "LDA": 0.498, "HSE06": 0.467}, "energy_deep_in_B_less_that_deep_in_A_eV": {"r²SCAN+rVV10": 0.238, "r²SCAN": 0.264, "PBEsol": 0.184, "LDA": 0.178, "HSE06": 0.268}, "clean_wall's_barrier_eV": {"r²SCAN+rVV10": 3.109, "r²SCAN": 3.11, "PBEsol": 2.868, "LDA": 2.976, "HSE06": 3.071}, "barrier_of_the_step_through_the_defect_upwards_and_downwards_eV": {"r²SCAN+rVV10": [3.338, 2.09], "r²SCAN": [3.375, 2.111], "PBEsol": [3.003, 1.89], "LDA": [3.105, 1.963], "HSE06": [3.348, 2.055]}, "highest_climb_to_pass_the_defect_upwards_and_downwards_eV": {"r²SCAN+rVV10": [3.836, 3.822], "r²SCAN": [3.839, 3.792], "PBEsol": [3.527, 3.555], "LDA": [3.653, 3.691], "HSE06": [3.806, 3.756]}, "agreement": "The methods agree on the sign of the defect's binding energy to the wall, and span 7% of the largest value. The methods agree on the sign of the barrier of the step through the defect, as the mean of its two directions, less the clean wall's, and span 17% of the largest value. The methods agree on the sign of the highest climb to pass the defect, in the harder direction, less the clean wall's barrier, and span 7% of the largest value.", "as_the_wall_passes": {"states": ["defect deep in A", "wall 3.6 Å below the pair's middle", "top of band 1", "wall 0.9 Å below the pair's middle", "top of band 2", "wall 1.8 Å above the pair's middle", "top of band 3", "wall 4.5 Å above the pair's middle", "defect deep in B"], "energies_eV": {"r²SCAN+rVV10": [0.0, -0.282, 3.334, -0.488, 2.85, 0.759, 3.268, 0.307, 0.238], "r²SCAN": [0.0, -0.286, 3.327, -0.465, 2.911, 0.8, 3.292, 0.333, 0.264], "PBEsol": [0.0, -0.249, 3.08, -0.475, 2.528, 0.637, 2.987, 0.245, 0.184], "LDA": [0.0, -0.253, 3.193, -0.498, 2.606, 0.643, 3.081, 0.241, 0.178], "HSE06": [0.0, -0.287, 3.289, -0.467, 2.881, 0.827, 3.25, 0.336, 0.268]}}, "in_r²SCAN+rVV10": {"clean_wall_energy_mJ_per_m2": 257, "single_domain": {"lattice_Å": {"a": 3.104, "c": 4.973}, "change_of_polarisation_as_the_wall_passes_by_Berry_phases_µC_per_cm2": 269.7}, "deep_in_A": {"Mg in place of Al": {"distances_to_the_nearest_counter_ions_Å": [2.01, 2.01, 2.01, 2.14, 3.62], "Bader_charge": 1.7}, "a vacancy of N": {"distances_of_the_nearest_counter_ions_from_the_empty_site_Å": [2.3, 2.3, 2.36, 2.6, 3.16]}, "from_the_first_part_to_the_second_Å": [-3.16, 0.0, 0.01], "furthest_move_of_a_host_atom": "Al, by 0.71 Å"}, "deep_in_B": {"Mg in place of Al": {"distances_to_the_nearest_counter_ions_Å": [1.95, 1.95, 1.95, 2.65, 3.59], "Bader_charge": 1.66}, "a vacancy of N": {"distances_of_the_nearest_counter_ions_from_the_empty_site_Å": [2.25, 2.29, 2.29, 2.35, 3.13]}, "from_the_first_part_to_the_second_Å": [-2.25, 0.0, 0.01], "furthest_move_of_a_host_atom": "Al, by 0.46 Å"}, "at_the_lowest_of_the_wall's_places": {"Mg in place of Al": {"distances_to_the_nearest_counter_ions_Å": [1.99, 1.99, 1.99, 2.22, 3.6], "Bader_charge": 1.7}, "a vacancy of N": {"distances_of_the_nearest_counter_ions_from_the_empty_site_Å": [2.26, 2.28, 2.28, 2.65, 3.09]}, "from_the_first_part_to_the_second_Å": [-3.09, 0.0, -0.02], "furthest_move_of_a_host_atom": "Al, by 0.74 Å"}}, "from_the_last_filled_level_to_the_first_empty_one_on_the_k-mesh_deep_in_A_deep_in_B_and_at_the_lowest_place_eV": {"about": "The charged sheet bends the bands across this cell, which can narrow these by 1 eV or more, and in a squat cell its images can widen them. So they're neither the crystal's gap nor a lone defect's level.", "r²SCAN+rVV10": [1.55, 1.23, 1.46], "HSE06": [2.28, 1.9, 2.18], "with_the_walls_and_no_defect": {"r²SCAN+rVV10": 5.5, "HSE06": 6.26}}, "structure_in_r²SCAN+rVV10": {"about": "The atoms within 3.9 Å of the first-named part of the defect at the lowest of the wall's places, in Å from it.", "atoms": ["Mg 0.000 0.000 0.000", "N -0.628 -1.642 0.924", "N -0.628 1.642 0.924", "N -0.088 0.000 -1.985", "N 2.220 0.000 -0.094", "Al 1.775 0.000 -1.965", "Al 2.449 -1.621 0.891", "Al 2.449 1.621 0.891", "Al -0.020 3.127 -0.030", "Al -0.020 -3.127 -0.031", "Al -0.010 -1.562 2.712", "Al -0.010 1.562 2.712", "Al -2.391 -1.877 1.067", "Al -2.392 1.877 1.067", "Al -0.676 1.547 -2.791", "Al -0.676 -1.548 -2.791", "N 1.873 -1.554 2.659", "N 1.873 1.554 2.659", "N -0.612 0.000 3.558", "N -0.133 3.103 -1.899", "N -0.133 -3.103 -1.899", "N 1.886 -3.116 -0.030", "N 1.886 3.116 -0.030"]}, "run_times": ["r²SCAN+rVV10 relaxation of the unit cell in our DFT code, with starts or steps proposed by the learned potential PET-MAD, and its Berry phases (4 atoms): 26 s on 8 vCPUs (AMD EPYC).", "r²SCAN+rVV10 relaxations and elastic bands of a clean wall in our DFT code, with starts or steps proposed by the learned potential PET-MAD (36 atoms): 259 s on 8 vCPUs (AMD EPYC).", "r²SCAN+rVV10 single points in our DFT code, with a search for lower electronic states, 2 runs (36 to 216 atoms): 39 to 346 s each on 8 vCPUs (AMD EPYC).", "r²SCAN+rVV10 relaxations and elastic bands of the clean wall in the defect's cell, in our DFT code, with starts or steps proposed by the learned potential PET-MAD (216 atoms): 1,138 s on 16 vCPUs (AMD EPYC).", "r²SCAN+rVV10 relaxations of the defect with the wall at one place, in our DFT code, with starts or steps proposed by the learned potential PET-MAD, 6 runs (215 atoms): 258 to 885 s each on 16 vCPUs (AMD EPYC, Intel Xeon).", "r²SCAN+rVV10 relaxations in our DFT code, where the defect's forms at the wall's places differed, from each other's: 5 s on 16 vCPUs (Intel Xeon).", "r²SCAN+rVV10 elastic bands of one step of the wall, in our DFT code, with starts or steps proposed by the learned potential PET-MAD, 3 runs (215 atoms): 3,090 to 4,049 s each on 16 vCPUs (AMD EPYC, Intel Xeon).", "r²SCAN relaxation of the unit cell in our DFT code, with starts or steps proposed by the learned potential PET-MAD, and its Berry phases (4 atoms): 22 s on 8 vCPUs (AMD EPYC).", "r²SCAN single points in our DFT code, with a search for lower electronic states (216 atoms): 166 s on 8 vCPUs (AMD EPYC).", "PBEsol relaxation of the unit cell in our DFT code, with starts or steps proposed by the learned potential PET-MAD, and its Berry phases (4 atoms): 20 s on 8 vCPUs (AMD EPYC).", "PBEsol single points in our DFT code, with a search for lower electronic states (216 atoms): 149 s on 8 vCPUs (AMD EPYC).", "LDA relaxation of the unit cell in our DFT code, with starts or steps proposed by the learned potential PET-MAD, and its Berry phases (4 atoms): 17 s on 8 vCPUs (AMD EPYC).", "LDA single points in our DFT code, with a search for lower electronic states (216 atoms): 111 s on 8 vCPUs (AMD EPYC).", "HSE06 relaxation of the unit cell in our DFT code, with starts or steps proposed by the learned potential PET-MAD (4 atoms): 19 s on 8 vCPUs (AMD EPYC).", "HSE06 single points in our DFT code, with a search for lower electronic states (216 atoms): 57 s on one H200.", "r²SCAN+rVV10 single points in our DFT code, with a search for lower electronic states (215 atoms): 1,020 s on 16 vCPUs (Intel Xeon).", "r²SCAN single points in our DFT code, with a search for lower electronic states (215 atoms): 361 s on 16 vCPUs (AMD EPYC).", "PBEsol single points in our DFT code, with a search for lower electronic states (215 atoms): 150 s on 16 vCPUs (AMD EPYC).", "LDA single points in our DFT code, with a search for lower electronic states (215 atoms): 395 s on 16 vCPUs (Intel Xeon).", "HSE06 single points in our DFT code, with a search for lower electronic states (215 atoms): 17,242 s on 16 vCPUs (Intel Xeon)."]}